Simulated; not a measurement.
{"formula": "Sr2Rh2Cu", "space_group": "Immm", "property": "magnetic ground state among collinear orders", "method": {"name": "r²SCAN", "program": "dft", "known_error": "On metals with no moment on V to Ni or in an f shell in our tests, it told rightly whether a magnet has a net moment or is an antiferromagnet in 4 of 7, gave moments to 7 of 18 that have no magnetic order, and made weak magnets' moments several times too large. Its competing phases and elements may have used one too. Put on one zero, their energies agreed within 0.13 meV per atom in nine of ten, but about one magnetic run in fifty ended in another state."}, "notes": ["The moments are spins alone, and a site's is that within a sphere whose radius is about 0.4 of its atom's shortest bond.", "r²SCAN can give a metal moments that are too large, or that the real one lacks, and can choose the wrong order."], "caution": "Some of these results are doubtful; see the notes after them.", "values": {"magnetic_order": "antiferromagnetic", "kind_of_order_is_decided_in_this_method": true, "net_moment_μB_per_formula_unit": 0.0, "site_moments_μB": {"Rh": [0.48, -0.48]}, "list_of_orders": [{"order": "the ground state's order (spins opposed in all of the Rh–Rh pairs at 4.45 Å, all at 5.16 Å and 2/3 at 5.20 Å)", "energy_meV_per_magnetic_atom": -4.5}, {"order": "spins opposed in none of the Rh–Rh pairs at 4.45 Å, none at 5.16 Å and 2/3 at 5.20 Å", "energy_meV_per_magnetic_atom": -2.3}, {"order": "parallel spins", "energy_meV_per_magnetic_atom": 0}, {"order": "no moments", "energy_meV_per_magnetic_atom": 25}]}, "structure": {"cell": {"a": 4.464, "b": 5.271, "c": 9.416}, "sites": [["Sr", "4i", 0, 0, 0.306], ["Rh", "4g", 0, 0.2536, 0], ["Cu", "2b", 0, 0.5, 0.5]], "relaxed_in": "r²SCAN", "starting_structure": "a calculated one from the Alexandria database"}, "ground_state": {"method": "r²SCAN", "program": "dft", "energy_above_hull_meV_per_atom": 20}, "notes_on_the_results": {"notes": ["By their coarse meshes of k-points, the list's energies can be several meV off.", "Spins are parallel out to 2.67 Å, and opposed in all of the Rh–Rh pairs at 4.46 Å and in all at 5.17 Å. The spins form alternating (101) layers, 4.0 Å apart.", "This is the lowest state found from 11 collinear starts. The list's distances and energies, per Rh, are from rougher runs with fewer k-points, on the structure relaxed from parallel spins. With the two compared states relaxed and with the full k-points, this state lies 7.2 meV per Rh below parallel spins.", "The ground state leaves out spin–orbit coupling, which is strong on Rh, and can change or remove the moments, and with them the order and any gap."]}}